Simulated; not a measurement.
{"formula": "FeAl2I8", "space_group": "C2/m", "property": "effective masses", "method": {"name": "r²SCAN+U+rVV10 without spin–orbit coupling or phonons, as the bare bands' conductivity masses, averaged over each edge's carriers at 300 K", "program": "The DFT code and BoltzTraP2 26.3.1"}, "notes": ["A carrier's mass is the harmonic mean over directions.", "The distance to the next band is the least at one k-point, among the states within 0.1 eV of the edge.", "Spin–orbit coupling on its heavy atoms can change the masses markedly.", "The moments are held in their order, which a real crystal may have lost at 300 K. Another order, even of nearly the same energy, can halve or double a heavy mass.", "Values are capped at 50 mₑ. A heavier mass is only rough, and the interpolation's noise can make it far too light.", "These masses can depend strongly on the U, and with the same U two codes differed by a quarter in one of our tests. Real carriers in such a crystal may hop as small polarons, which are left out.", "The remaining notes are on the crystal's structure and ground state.", "In our tests on five chlorides and bromides, the gap in r²SCAN with a U was up to 1.5 eV too narrow.", "With spin–orbit coupling a gap in r²SCAN+U+rVV10 is usually too narrow, so it needn't be nearer the real one than the gap without.", "r²SCAN+U+rVV10 can choose the wrong magnetic order, or give one to a crystal that really has none."], "caution": "Some of these results are doubtful; see the notes after them.", "values": {"electron_mass_mₑ": 42, "electron_masses_by_direction_mₑ": {"at 17° from [10−1]": 22, "along b": "over 50", "at 22° from [101]": "over 50"}, "electron_density_of_states_mass_mₑ": 9.8, "effective_density_of_conduction_states_at_300_K_per_cm3": 7.7e+20, "distance_to_the_next_conduction_band_of_its_spin_eV": 0.2, "hole_mass_mₑ": 3.0, "hole_masses_by_direction_mₑ": {"along b": 1.8, "at 28° from c": 3.8, "at 5° from [10−1]": 6.7}, "hole_density_of_states_mass_mₑ": 4.9, "effective_density_of_valence_states_at_300_K_per_cm3": 2.7e+20, "distance_to_the_next_valence_band_of_its_spin_eV": 0.0}, "structure": {"cell": {"a": 14.387, "b": 8.677, "c": 6.797, "beta": 87.77}, "sites": [["Fe", "2a", 0, 0, 0], ["Al", "4i", 0.1724, 0, 0.3796], ["I", "4i", 0.1714, 0, 0.7573], ["I", "4i", 0.3401, 0, 0.268], ["I", "8j", 0.082, 0.2286, 0.2397]], "relaxed_in": "r²SCAN+U+rVV10 (U = 2.5 eV on Fe)", "starting_structure": "a calculated one, made by putting other elements into a structure from the Materials Project or the Crystallography Open Database and relaxing it with the learned potential PET-OMat"}, "ground_state": {"method": "r²SCAN+U+rVV10", "program": "dft", "energy_above_hull_meV_per_atom": 0, "magnetic_order": "antiferromagnetic"}, "notes_on_the_results": {"notes": ["Electrons: 21.9 mₑ at 17° from [10−1], 51 along b and 160 at 22° from [101], with a harmonic mean of 42.0. Their density-of-states mass, with all bands and valleys, is 9.80 mₑ. At the edge's own wavevector, the next band of its spin lies 0.27 eV higher. Among the states within 0.1 eV of the edge, that vertical distance falls to about 0.20 eV.", "The magnetic cell is twice as large as the crystal's primitive cell. That folds the bands, so the next band can be the same one, brought from another wavevector.", "The remaining notes are on the crystal's structure and ground state.", "The crystal's relaxation moved far from the starting structure.", "The ground state's band edges weren't searched for again with spin–orbit coupling, so its gap with that may be too wide."], "on_the_method": {"known_error": "We have no test on magnets or on bands as narrow as its electrons' and holes', whose masses depend strongly on the functional and the U, and whose real carriers often hop as small polarons."}}, "run_times": {"this_property": ["r²SCAN+U+rVV10 single point with band energies, 7 runs (22 atoms, 45 k-points, spin-polarised): from 34 s (bands at 1 k-point) to 6.5 min (bands at 320 k-points) on 16 vCPUs (Intel Xeon), summing to 21 min.", "BoltzTraP2, band interpolation and Boltzmann transport (22 atoms, 30 bands, 410 irreducible k-points): 13 s on 4 vCPUs (AMD EPYC).", "Together these used 5.7 vCPU-hours."]}}